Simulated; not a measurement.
{"material": "amorphous Sn₇Se₉₃", "nominal_atomic_percent": {"Se": 93.0, "Sn": 7.0}, "how_its_cells_were_made": "A learned potential (a NEP) cooled 6 melts of about 100 atoms (starting temperature 1200 K) at 0.7 K/ps, under 0.3 GPa, and another, PET-MAD, annealed them. VASP, in r²SCAN+rVV10 without spin, then relaxed each glass's atoms and volume at 0 K. The melts were cooled under a load, which was chosen to bring six trial glasses near their measured densities. So fast a quench leaves more disorder than a real glass has, and the composition may really crystallise or unmix.", "cell": "Number 6 of 6. One cell's values scatter about the glass's.", "atoms_in_the_cell": {"Se": 93, "Sn": 7}, "structure": {"method": "A learned potential's quench, last relaxed in r²SCAN+rVV10 by our DFT code.", "cubic_cell_side_angstrom": 14.556, "positions_angstrom": {"Se": [[1.44, 11.69, 2.72], [12.23, 10.96, 8.11], [13.94, 4.64, 8.82], [10.65, 9.48, 12.76], [7.44, 3.96, 1.35], [7.98, 5.38, 3.19], [8.31, 1.54, 13.62], [2.52, 4.55, 7.02], [6.62, 6.99, 9.27], [13.51, 12.68, 9.09], [5.47, 1.53, 12.83], [7.59, 7.59, 2.56], [14.07, 11.13, 12.57], [0.96, 2.8, 6.55], [6.22, 10.45, 5.16], [5.65, 0.43, 5.06], [0.0, 2.55, 9.71], [12.59, 0.24, 5.76], [10.51, 9.75, 1.99], [0.86, 8.02, 7.17], [13.79, 14.16, 0.18], [12.4, 4.39, 4.48], [0.07, 9.51, 14.19], [2.44, 11.89, 0.66], [10.01, 14.52, 2.11], [12.43, 11.06, 2.41], [11.63, 7.91, 5.86], [0.23, 2.94, 12.01], [7.67, 14.03, 5.84], [6.08, 12.52, 11.95], [9.62, 5.6, 12.49], [2.3, 9.57, 6.08], [3.35, 8.36, 2.71], [5.54, 13.92, 13.75], [2.72, 0.57, 10.54], [4.6, 11.01, 1.19], [0.62, 13.19, 7.53], [5.74, 2.61, 2.13], [7.25, 3.56, 10.07], [13.9, 7.43, 5.43], [3.2, 4.65, 9.28], [2.05, 1.06, 5.38], [14.24, 6.75, 1.86], [4.85, 1.82, 8.23], [11.78, 3.36, 14.27], [4.88, 12.95, 2.55], [13.38, 6.45, 11.58], [2.28, 6.48, 3.7], [9.14, 1.2, 5.15], [8.46, 12.32, 11.78], [12.66, 9.07, 9.47], [1.07, 1.43, 3.25], [11.17, 12.94, 5.25], [5.59, 2.5, 6.11], [1.19, 6.46, 12.02], [2.35, 6.76, 10.03], [3.2, 1.94, 12.4], [8.38, 7.52, 7.85], [10.61, 8.71, 10.5], [8.78, 12.96, 9.59], [11.83, 1.32, 2.66], [5.88, 10.72, 9.06], [3.78, 8.31, 13.91], [4.12, 5.05, 3.91], [12.0, 6.81, 1.12], [1.93, 10.08, 10.14], [5.03, 6.38, 0.07], [1.54, 13.46, 11.7], [8.51, 10.44, 4.82], [9.84, 2.31, 7.06], [4.67, 12.53, 8.07], [8.7, 11.13, 2.54], [3.25, 12.53, 4.15], [11.7, 0.86, 7.77], [8.04, 11.05, 8.34], [5.11, 6.27, 5.72], [10.72, 3.41, 3.2], [2.97, 11.59, 11.64], [11.55, 0.19, 11.36], [0.53, 5.04, 0.46], [12.58, 11.12, 4.76], [2.61, 1.33, 1.5], [9.92, 14.5, 14.35], [5.37, 5.18, 12.66], [7.19, 8.97, 12.71], [8.48, 5.61, 6.41], [13.7, 3.26, 1.1], [3.63, 3.44, 1.24], [11.17, 2.36, 10.44], [11.62, 5.11, 8.97], [12.5, 12.47, 13.68], [4.95, 8.85, 11.95], [6.8, 1.31, 9.36]], "Sn": [[7.37, 6.6, 11.77], [11.06, 5.43, 6.46], [12.98, 1.43, 13.07], [5.57, 8.19, 4.09], [12.65, 8.02, 13.49], [9.13, 3.17, 11.77], [2.39, 11.35, 7.94]]}}, "density": {"method": "The volume that VASP's r²SCAN+rVV10 gave after the learned potential's quench.", "known_error": "It was about 4% under the measured density in 32 chalcogenide glasses and films.", "g_per_cm3": 4.4}, "thermal_conductivity": {"method": "Calculated by the harmonic theory of Allen and Feldman, in r²SCAN+rVV10 without spin, by our plane-wave PAW DFT code. That relaxed the cell's atoms again at its volume, to 0.003 eV/Å, and found its force constants by perturbation theory, at 300 eV and Γ. They were interpolated to 4×4×4 wavevectors, with the long-ranged forces of the Born charges. A mode's diffusivity sums its couplings to the others by the heat flux, and we gave that sum's delta function a Gaussian's standard deviation of 0.33 meV, which is four spacings of the lower half of the modes. The modes have Bose–Einstein statistics, and the structure is frozen at every temperature. Anharmonicity, the long free paths of sound waves, any electrons' heat and a film's interfaces are left out.", "known_error": "It usually reads low, and it failed its check on changes. For about 35 chalcogenide glasses and films at room temperature, it gave a median of about 0.75 of the measured value, and 0.6 to 1.15 for eight in ten. Most bulk selenides read about 0.7, as did Ge₂Sb₂Te₅, the best-measured film, while one laboratory's films and two Te-rich glasses mostly read high. It followed the changes among bulk Ge–Ga–Se glasses, but among like tellurides it did worse than assuming none. Other temperatures are unchecked, and many such glasses soften or crystallise below 600 K.", "at_300_k_w_per_m_k": 0.125, "along_x_y_and_z_at_300_k_w_per_m_k": [0.114, 0.13, 0.132], "by_temperature_w_per_m_k": {"100 K": 0.116, "150 K": 0.121, "200 K": 0.123, "250 K": 0.124, "300 K": 0.125, "400 K": 0.126, "500 K": 0.126, "600 K": 0.126}}, "dielectric_response": {"method": "Perturbation theory in r²SCAN+rVV10 by our DFT code, on one shifted k-point, with the ions' part from the harmonic modes at Γ. One soft mode can dominate that part in a cell.", "known_error": "These weren't checked against measurements, and defect levels in a quenched cell's gap can inflate them. In 99 chalcogenide cells the electronic constant was a median 6% above that of a method in VASP, and the static one 9%.", "electronic_dielectric_constant": 7.62, "static_dielectric_constant": 9.44, "mean_born_charges_e": {"Se": -0.22, "Sn": 2.87}}, "run_times": ["r²SCAN+rVV10 relaxation, perturbation theory with a field and Allen–Feldman sums in our DFT code (100 atoms): 1,284 s on 16 vCPUs (AMD EPYC)."]}